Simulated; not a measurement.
{"formula": "AsI3", "space_group": "R-3", "property": "relaxed structure and ground state", "method": {"name": "OFR2", "program": "VASP 6.6.1", "in_general": "The crystal is relaxed with density functional theory in VASP, a plane-wave PAW code, using OFR2, a meta-GGA functional that takes the density's Laplacian in place of the orbitals' kinetic energy, with spin. DFT starts from a learned potential's guess (PET-MAD or PET-OMat) where that lies near the starting structure, and from the starting structure too where the guess goes far. A few collinear magnetic orders are tried wherever a moment survives, and the relaxation keeps the starting symmetry unless such an order lowers it. All this is at 0 K, for perfectly ordered crystals, without zero-point energy, spin–orbit coupling, a Hubbard U or long-range dispersion forces. VASP gives the energies, forces and stresses, and our own optimiser moves the atoms and the cell, with the stress corrected for the finite cutoff. In our tests 14 of 17 magnets with up to four atoms gave a result, for 4 to 38 core-hours each, and most larger ones hadn't after three hours on 16 CPUs. Its stress missed its energy's slope by enough to move the volumes of elemental H, Mn and Fe by 4 to 5%, and its forces on Zr were noisy by up to 0.08 eV/Å. Two elements that it doesn't take here converged in it to energies that seem too low by over 0.1 eV per atom, and a compound could do the same.", "caveats": ["Spin–orbit coupling, which is left out, may narrow this gap. In our tests on 207 iodides, pooled over methods from PBE and r²SCAN to hybrids and G₀W₀, it took 0.2 eV off the gap in the median, and up to 0.5.", "In our tests this functional took one or more elements, which it isn't run on, to energies that seem too low by over 0.1 eV per atom. A compound could do the same."]}, "values": {"volume_Å3_per_atom": 36.91, "density_g_per_cm3": 5.13, "formation_energy_eV_per_atom": -0.196, "band_gap_eV": 2.1, "least_direct_gap_eV": 2.13, "magnetic_order": "none"}, "structure": {"cell": {"a": 7.097, "c": 20.306}, "sites": [["As", "6c", 0, 0, 0.1708], ["I", "18f", 0.0114, 0.3298, 0.7514]], "relaxed_in": "OFR2", "starting_structure": "a measured one from the Crystallography Open Database", "before_relaxation": {"space_group": "R-3", "cell": {"a": 7.208, "c": 21.436}, "sites": [["As", "6c", 0, 0, 0.1985], ["I", "18f", 0, 0.3182, 0.7489]]}}, "measured": ["Measured at an unlisted temperature: a = 7.208 Å and c = 21.436 Å (Trotter, Zeitschrift für Kristallographie 121, 81, 1965; COD 9008097). The relaxed volume is 8.2% smaller. In the measured cell, the relaxed fractional coordinates put the farthest atom 0.59 Å from its measured place. One As atom's 3 nearest I in the measured crystal lie at a mean of 2.56 Å, and in the relaxed one the same atoms lie at a mean of 2.79 Å. Either the calculation or the measurement may be at fault, since published coordinates are often much less sure than the cell."], "notes_on_the_results": {"notes": ["Relaxed AsI₃: space group R-3, 8 atoms in the primitive cell, 36.91 Å³ per atom, 5.13 g/cm³", "Neighbours: As has 6 I (3 at 2.79 and 3 at 2.92 Å) [AsI₆ octahedron]. I has 2 As at 2.79 and 2.92 Å (92° apart).", "The strongest bonds, judged by their lengths, form layers, and the shortest contact between those is I–I at 4.16 Å.", "DFT ends in this structure from a learned potential's guess, which lay near the starting structure.", "Formation energy: −0.196 eV per atom, from grey As (space group R-3m) and solid I₂ (space group Cmce).", "Magnetism: no moments survive from a start with parallel spins.", "Band gap (OFR2): 2.10 eV, indirect, from a point near k = (0.23, −0.14, 0.66) to a point near k = (0.27, −0.13, 0.32). At their nearest, the two edges' k-points lie 0.12 Å⁻¹ apart. The least direct gap is 2.13 eV, at a point near k = (0.27, −0.13, 0.32). Spin–orbit coupling, which is left out, may narrow this gap. In our tests on 207 iodides, pooled over methods from PBE and r²SCAN to hybrids and G₀W₀, it took 0.2 eV off the gap in the median, and up to 0.5. Here k is in the reciprocal axes of the conventional cell."]}, "run_times": {"this_calculation": ["VASP, OFR2 single point (8 atoms, 16 k-points, spin-polarised, light settings): 97 s on 4 vCPUs (AMD EPYC).", "The learned potential PET-OMat, finite-difference Hessian to precondition DFT's relaxation, 3 runs (8 atoms): 10 to 13 s each on 4 vCPUs (AMD EPYC), summing to 35 s.", "VASP, OFR2 relaxation, 3 runs (8 atoms): from 4.0 min (16 k-points, 3 steps) to 13 min (16 k-points, 10 steps) on 16 vCPUs (AMD EPYC), summing to 24 min.", "VASP, OFR2 single point with band energies (8 atoms, 50 k-points, bands at 143 k-points): 3.9 min on 16 vCPUs (AMD EPYC).", "Together these used 7.6 vCPU-hours."]}}